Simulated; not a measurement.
{"formula": "Sc2Zr", "space_group": "C2/c", "property": "orbital make-up of the electronic states", "method": {"name": "r²SCAN, with Löwdin's projections of the states", "program": "our DFT code", "known_error": "In our tests on 61 crystals, our DFT code and VASP agreed within 0.05 eV on a centre and 1 point on a share nine times in ten, but another choice of orbitals often changes a share by 10 to 60% of itself, and typically moves a centre by 0.1 eV, or by 0.3 for an early metal's d and 0.7 for a metal's p."}, "notes": ["Our DFT code projects the states on free atoms' orbitals, made orthogonal by Löwdin's method, and our own script averages over energy, so counts and shares are approximate.", "A shell's centre is the mean energy of the middle 80% of its filled states, over all its element's atoms, and its marks are the means around their 10% and 90% points. Its count includes its share of the bonds, so a formally empty shell has one too.", "Energies are from the Fermi level, and states are counted down to −17 eV. A shell may have gaps between its marks, so its centre is a mean and needn't be a level. Weight in a distant band can pull a mark far out, and the centre too.", "Densities of states are of both spins, and are converged to about 5%, except beside narrow peaks and in dips. Those at the Fermi level are averaged over about 0.1 eV, so beside a steep edge they take in its tail.", "The rest of the states lies in shells that aren't named, such as most elements' outer s, or in no orbital, as between the atoms. Most metals' empty p shells aren't projected on, so their neighbours' counts and shares take in part of that weight.", "The d shell of Sc is wide enough to take in part of the neighbours' states, so its weight in the filled states and at the Fermi level can be too high."], "caution": "The crystal's structure or ground state is in some doubt; see the notes after the results.", "values": {"filled_shells": {"Sc 3d": {"electrons_per_atom": 1.8, "centre_eV": -0.98, "lower_mark_eV": -2.1, "upper_mark_eV": -0.2}, "Zr 4d": {"electrons_per_atom": 3.3, "centre_eV": -1.1, "lower_mark_eV": -2.2, "upper_mark_eV": -0.3}}, "states_at_the_fermi_level_per_eV_per_atom": 1.1, "mean_states_per_eV_per_atom_in_ranges_from_the_fermi_level": {"−1.5 to 0 eV": 1.29, "−0.3 to 0 eV": 1.08, "0 to 0.3 eV": 1.27, "0 to 1.5 eV": 1.45}, "shares_at_the_fermi_level_percent": {"Sc 3d": 55, "Zr 4d": 31, "the rest": 15}, "states_at_the_fermi_level_per_eV_per_atom_of_its_element": {"Sc 3d": 0.91, "Zr 4d": 1.01}}, "structure": {"cell": {"a": 9.873, "b": 5.731, "c": 6.059, "beta": 122.26}, "sites": [["Sc", "8f", 0.1657, 0.0869, 0.2383], ["Zr", "4e", 0, 0.5766, 0.25]], "relaxed_in": "r²SCAN", "starting_structure": "a calculated one from the Open Quantum Materials Database"}, "ground_state": {"method": "r²SCAN", "program": "our DFT code", "energy_above_hull_meV_per_atom": 18, "magnetic_order": "antiferromagnetic", "kind_of_order_is_decided_in_this_method": false}, "notes_on_the_results": {"notes": ["Within 1.5 eV of the Fermi level the density of states, per eV and atom and averaged over about 0.1 eV, is highest (2.11) at +1.35 eV. Within 1.5 eV of the Fermi level it is lowest (0.80) at +0.40 eV.", "The remaining notes are on the crystal's structure and ground state.", "Another structure of this formula, one from the Materials Project in space group C2/m, lies 13 meV per atom below the crystal.", "The magnetic order is undecided, since the lowest states are too close to rank with confidence. DFT often gives a metal weak moments that the real one lacks, so this one's may not be real."]}, "run_times": {"this_property": ["Our DFT code, r²SCAN single point with density of states (6 atoms, 448 k-points, 2,548-point k-mesh for the density of states, spin-polarised): 2.0 min on 16 vCPUs (AMD EPYC)."]}}